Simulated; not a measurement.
{"formula": "Bi2Te3", "space_group": "R-3m", "property": "core-level shift in X-ray photoemission", "of": {"line": "Bi 4f", "reference": "bismuth, in space group 166"}, "method": {"name": "r²SCAN without spin–orbit coupling, with a core electron taken out of one atom in a supercell of 80 atoms, and the valence electrons relaxed (ΔSCF). Our own script subtracts the reference crystal's result", "program": "VASP 6.6.1, with our DFT code and pydefect 0.10.1 for a charged supercell's images", "known_error": "In our tests on 31 lines of mostly covalent crystals with a gap and no oxygen or halogen, it missed the measured shifts by 0.3 eV on average, usually too high, and by about 0.9 in diamond, AlN and ZnS, while in ionic oxides most shifts were about 1 eV too high."}, "notes": ["The hole leaves the supercell charged. The screening part includes a correction of +0.06 eV for its periodic images, with the electrons' permittivity of 17.8 to 27.2 that our DFT code gives in r²SCAN.", "Counted from the valence band's top, as the known error's measurements of such crystals are too, a shift tells as much of that top as of the atom's charge. Counted from the Fermi level, as most spectra are, the line would lie higher by up to that top's real distance from the conduction band. The top is r²SCAN's, whose error differs between kinds of state, so a small shift between two crystals with unlike tops may be the functional's.", "If the valence band's top is mainly of the p states of Te, spin–orbit coupling would raise it, and the shift with it, by tenths of an eV.", "A positive shift is a higher binding energy than the reference's. The initial-state part is from the level's depth in the ground state, and the screening part is positive where the hole is screened less well than in the reference. Satellites, vibrations and surfaces are left out.", "The level's depth is from the crystal's own cell, and the screening part from two runs of the supercell with the same settings, with the hole and without. There the hole's atom is a species of its own, and the others may have softer PAW files.", "The reference was calculated at its measured structure.", "The remaining notes are on the crystal's structure and ground state.", "The ground state's two gaps alone don't show whether spin–orbit coupling has inverted the bands.", "Without spin–orbit coupling, the gap in r²SCAN+rVV10 of a compound of Pb, Bi or Po can be far wider than the real one, as it is in PbTe and Bi₂Te₃.", "With spin–orbit coupling a gap in r²SCAN+rVV10 is usually too narrow, unless the bands are inverted, so it needn't be nearer the real one than the gap without."], "caution": "Some of these results are doubtful; see the notes after them.", "structure": {"cell": {"a": 4.393, "c": 31.468}, "sites": [["Bi", "6c", 0, 0, 0.3982], ["Te", "3a", 0, 0, 0], ["Te", "6c", 0, 0, 0.2141]], "relaxed_in": "r²SCAN+rVV10", "starting_structure": "a measured one from the Crystallography Open Database"}, "values": {"binding_energy_from_the_valence_band_top_eV": 157.51, "binding_energy_shift_eV": 0.51, "initial_state_part_eV": 0.4, "screening_part_eV": 0.11, "counted_from": "the valence band's top", "reference_counted_from": "the Fermi level"}, "ground_state": {"method": "r²SCAN+rVV10", "program": "our DFT code", "energy_above_hull_meV_per_atom": 0, "magnetic_order": "none"}, "notes_on_the_results": {"notes": ["In the supercell of the reference, bismuth, the hole raises the Fermi level by 0.3 eV, so these energies may all be too low by up to that much.", "The remaining notes are on the crystal's structure and ground state.", "Learned potentials relaxed some other structures of this formula and put them higher, and DFT didn't calculate them, so one may still be lower."]}, "run_times": {"this_property": ["Our DFT code, r²SCAN DFPT permittivity and Born charges with their ground state (5 atoms, 242 k-points, 2,700-point k-mesh for the density and further k-points of its own for the field's response): 53 s on 16 vCPUs (AMD EPYC).", "pydefect, image-charge correction: 2 s on 4 vCPUs (AMD EPYC).", "Its runs, timed or not, include those on its reference."]}}